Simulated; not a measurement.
{"formula": "Co3(PO4)2", "space_group": "P2_1/c", "property": "magnetic ordering temperature, exchange couplings and magnons", "method": {"name": "r²SCAN+U (U = 2.3 eV on Co) fit to collinear orders' energies, with a classical Monte Carlo", "program": "The DFT code and UppASD 6.0.2", "known_error": "On oxides and fluorides with a U it was mostly too low, and came within a quarter of the measured ordering temperature for 7 of 9 in our first test but only 1 of 11 in a second, where it gave 0.1 to 2 times the measured one, and it was far too high for a ferromagnetic iodide."}, "notes": ["These values belong to the calculated collinear order, which may well not be the real one, and another order would have others.", "The couplings are from the energies of collinear orders, with the relaxed crystal held. 42 runs were made, in cells of up to 52 atoms. The k-meshes have 16 to 36 points.", "The model leaves out anisotropy, which can hold a collinear order against a small gain.", "The Curie–Weiss temperature is much rougher than an ordering temperature, and can have the wrong sign where couplings compete.", "A coupling's neighbours are the number of such pairs that an atom of its first site has, on average.", "With the same couplings, quantum spins S would have mean-field and Curie–Weiss temperatures (S + 1)/S times as large as these classical ones.", "With a U the couplings and magnons may still be too strong. Classical spins order too low, which can hide that in the temperature.", "An element's sites are numbered as they come in the structure.", "The remaining notes are on the crystal's structure and ground state.", "In our tests on oxides, the gap in r²SCAN with a U missed measured ones by 0.5 eV on average, and was about as often too wide as too narrow.", "r²SCAN+U can choose the wrong magnetic order, or give one to a crystal that really has none."], "caution": "Some of these results are doubtful; see the notes after them.", "structure": {"cell": {"a": 5.942, "b": 4.758, "c": 10.297, "beta": 91.35}, "sites": [["Co", "2a", 0, 0, 0], ["Co", "4e", 0.2636, 0.0166, 0.7253], ["P", "4e", 0.2428, 0.5718, 0.9034], ["O", "4e", 0.0302, 0.7237, 0.8403], ["O", "4e", 0.2251, 0.2509, 0.8974], ["O", "4e", 0.25, 0.6854, 0.043], ["O", "4e", 0.4354, 0.6833, 0.8204]], "relaxed_in": "r²SCAN+U (U = 2.3 eV on Co)", "starting_structure": "a calculated one from the Materials Project"}, "values": {"curie_temperature_K": null, "mean_field_temperature_K": null, "curie_weiss_temperature_K": -34, "model_keeps_the_order": false, "magnon_bandwidth_meV": null, "mean_spins_with_what_they_induce_μB": {"Co1": 3.0, "Co2": 3.0}, "chief_couplings": [{"pair": "Co1–Co2", "distance_Å": 3.27, "neighbours": 2, "spins": "half opposed", "J_meV": 0.75}, {"pair": "Co1–Co2", "distance_Å": 3.6, "neighbours": 2, "spins": "half opposed", "J_meV": -0.59}, {"pair": "Co1–Co2", "distance_Å": 3.7, "neighbours": 2, "spins": "half opposed", "J_meV": -0.65}, {"pair": "Co1–Co2", "distance_Å": 5.15, "neighbours": 2, "spins": "half opposed", "J_meV": -0.01}, {"pair": "Co1–Co2", "distance_Å": 5.5, "neighbours": 2, "spins": "half opposed", "J_meV": -0.18}, {"pair": "Co1–Co2", "distance_Å": 5.57, "neighbours": 2, "spins": "half opposed", "J_meV": -0.06}, {"pair": "Co1–Co2", "distance_Å": 5.71, "neighbours": 2, "spins": "half opposed", "J_meV": -0.97}, {"pair": "Co1–Co2", "distance_Å": 6.96, "neighbours": 2, "spins": "half opposed", "J_meV": -0.15}, {"pair": "Co2–Co2", "distance_Å": 3.71, "neighbours": 2, "spins": "opposed", "J_meV": -1.07}, {"pair": "Co2–Co2", "distance_Å": 3.98, "neighbours": 2, "spins": "opposed", "J_meV": -2.08}, {"pair": "Co2–Co2", "distance_Å": 4.76, "neighbours": 2, "spins": "parallel", "J_meV": -0.03}, {"pair": "Co2–Co2", "distance_Å": 5.48, "neighbours": 1, "spins": "opposed", "J_meV": -0.53}, {"pair": "Co2–Co2", "distance_Å": 5.54, "neighbours": 1, "spins": "opposed", "J_meV": -1.05}, {"pair": "Co2–Co2", "distance_Å": 5.61, "neighbours": 2, "spins": "parallel", "J_meV": -0.02}, {"pair": "Co2–Co2", "distance_Å": 5.74, "neighbours": 2, "spins": "parallel", "J_meV": 0.07}, {"pair": "Co2–Co2", "distance_Å": 5.94, "neighbours": 2, "spins": "parallel", "J_meV": -0.72}, {"pair": "Co2–Co2", "distance_Å": 6.53, "neighbours": 1, "spins": "opposed", "J_meV": -0.02}, {"pair": "Co2–Co2", "distance_Å": 7.2, "neighbours": 1, "spins": "opposed", "J_meV": 0.01}, {"pair": "Co1–Co1", "distance_Å": 4.76, "neighbours": 2, "spins": "parallel", "J_meV": -0.37}, {"pair": "Co1–Co1", "distance_Å": 5.67, "neighbours": 4, "spins": "parallel", "J_meV": 0.04}, {"pair": "Co1–Co1", "distance_Å": 5.94, "neighbours": 2, "spins": "parallel", "J_meV": -0.02}]}, "measured": ["Measured: Curie-Weiss temperature -20 K (magnetic susceptibility)."], "ground_state": {"method": "r²SCAN+U", "program": "dft", "energy_above_hull_meV_per_atom": 5, "magnetic_order": "ferrimagnetic", "kind_of_order_is_decided_in_this_method": false}, "notes_on_the_results": {"notes": ["They are fitted to E = −Σ J e·e over pairs of unit vectors, so a positive J favours parallel spins. There are 23 couplings, out to 7.2 Å, which take in those of longer bonds. Of the couplings, 2 are too small to tell from none, and taken as none. The fit has no separate term for 2 bonds within that reach. The fit misses the energies by 0.01 meV per spin, where those energies span 6.7 meV per spin. One of the orders lies 0.24 meV per spin below the calculated order.", "All of one atom's couplings add up to: Co1 −0.62, Co2 +6.47 meV. In such a sum each counts as positive where it favours this order. In the model, parallel spins lie 6.5 meV per spin above this order, with the structure held.", "Cooled in UppASD, the model ends in a spiral or canted state, 0.50 meV per spin below this order. That gain is 19.4% of the cooled state's energy. In that state the Co1–Co2 pairs at 3.70 Å that are parallel in this order have a mean cosine of −0.72, and the Co1–Co2 pairs at 5.71 Å that are parallel in this order have a mean cosine of −0.66.", "In a classical Monte Carlo (UppASD) the cooled state orders at 12 K, against 25 K in mean field. Since that state isn't the collinear order that was calculated, neither of its temperatures is given as a value. In a ferrimagnet the Curie–Weiss temperature describes only the susceptibility far above the transition, and says little about the transition itself.", "The remaining notes are on the crystal's structure and ground state.", "The crystal lies 5 meV per atom above another structure of this formula, a measured one (COD 1536087) in space group P2_1/c too but with its atoms arranged differently.", "The magnetic order is undecided, since the lowest states are too close to rank with confidence.", "The gap depends on the order: in r²SCAN+U and on the same k-points, another state, with opposed spins and no net moment, has a gap that is 0.09 eV wider."]}, "run_times": {"this_property": ["r²SCAN+U single point, 42 runs (spin-polarised): from 12 s (26 atoms, 36 k-points) to 64 s (52 atoms, 16 k-points) on 16 vCPUs, summing to 19 min.", "UppASD, classical Heisenberg Monte Carlo temperature scan with the model's ground state (6 spins and 72 couplings per cell, supercells of some thousands of spins): 43 s on 16 vCPUs (AMD EPYC).", "Together these used 5.3 vCPU-hours."]}}